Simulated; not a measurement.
{"formula": "LaCoSi2", "space_group": "R-3m", "property": "electric field gradients and quadrupole couplings", "method": {"name": "r²SCAN", "program": "dft", "known_error": "In our tests on 74 crystals, 83 quadrupole couplings of various elements lay typically 10% from the measured ones, and within 25% four times in five, though small ones can be far off."}, "notes": ["The gradients are for atoms at rest. Vzz is the tensor's principal value of largest size. A coupling is the size of eQVzz/h, for the isotope's tabulated quadrupole moment Q (Stone, IAEA, INDC(NDS)-0833, 2021)."], "caution": "Some of these results are doubtful; see the notes after them.", "structure": {"cell": {"a": 3.908, "c": 16.272}, "sites": [["La", "3a", 0, 0, 0], ["Co", "3b", 0, 0, 0.5], ["Si", "6c", 0, 0, 0.2026]], "relaxed_in": "r²SCAN", "starting_structure": "a calculated one from the Alexandria database"}, "values": {"sites": {"La": {"Vzz_1e21_V_per_m2": -1.17, "asymmetry": 0.0, "isotope": "139La", "quadrupole_coupling_size_MHz": 5.82, "highest_NQR_line_MHz": 1.25}, "Co": {"Vzz_1e21_V_per_m2": 1.6, "asymmetry": 0.0, "Vzz_axis": "along c", "isotope": "59Co", "quadrupole_coupling_size_MHz": 16.2, "highest_NQR_line_MHz": 3.47}, "Si": {"Vzz_1e21_V_per_m2": 1.25, "asymmetry": 0.0}}}, "ground_state": {"method": "r²SCAN", "program": "dft", "energy_above_hull_meV_per_atom": 0, "magnetic_order": "none"}, "notes_on_the_results": {"notes": ["By Löwdin's projections, Co's d orbitals hold 8.05 electrons, and dxy + dx²−y² − (dxz + dyz)/2 − dz² is −0.10, with z along the axis of Vzz. These counts move charge from anions to cations, so they compare only between sites with like neighbours, and to about 0.03 electron. A positive imbalance makes Vzz more positive, but uneven p orbitals, which aren't counted, often outweigh it.", "At La and Si, a coarser mesh of k-points may change the gradient by up to a quarter, or by 0.04 × 10²¹ V/m² where it is small."]}, "run_times": {"this_property": ["r²SCAN single point with electric field gradients (4 atoms, 16,384 k-points): 17 s on 16 vCPUs (AMD EPYC).", "r²SCAN single point with electric field gradients (4 atoms, 5,292 k-points): 34 s on 4 vCPUs (AMD EPYC).", "r²SCAN single point (4 atoms, 3,136 k-points): 24 s on 4 vCPUs (AMD EPYC).", "Together these used 8.4 vCPU-minutes."]}}